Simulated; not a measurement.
{"formula": "MgPt2Zn2", "space_group": "C2/m", "property": "plasma frequency and Fermi velocity", "method": {"name": "r²SCAN", "program": "The DFT code and BoltzTraP2 26.3.1", "known_error": "In our tests on 28 metals, its plasma frequencies missed the measured ones by 13% in the median and were mostly too high, most of all in the magnets Fe and FeSn, at 1.7 and 2.6 times the measured."}, "notes": ["BoltzTraP2 interpolated the bands from 779 irreducible k-points. The sums over the Fermi surface are at 300 K, without spin–orbit coupling. The plasma frequency is Drude's, unscreened. All electrons are taken to have one mean free path λ, which isn't calculated. Correlations that make electrons heavier are left out."], "structure": {"cell": {"a": 8.52, "b": 3.991, "c": 6.127, "beta": 134.63}, "sites": [["Mg", "2a", 0, 0, 0], ["Pt", "4i", 0.2148, 0, 0.7901], ["Zn", "4i", 0.4207, 0, 0.6131]], "relaxed_in": "r²SCAN", "starting_structure": "a calculated one from the Alexandria database"}, "values": {"plasma_frequency_eV": 7.06, "rms_fermi_velocity_1e5_m_per_s": 9.5, "resistivity_times_mean_free_path_1e-16_ohm_m2": 9.6, "lowest_plasma_frequency_eV": 6.72, "highest_plasma_frequency_eV": 7.27, "resistivity_times_mean_free_path_along_best_axis_1e-16_ohm_m2": 8.56, "resistivity_times_mean_free_path_along_worst_axis_1e-16_ohm_m2": 11.0}, "ground_state": {"method": "r²SCAN", "program": "dft", "energy_above_hull_meV_per_atom": 66, "magnetic_order": "none"}, "notes_on_the_results": {"notes": ["The plasma frequency is 7.27 eV at 12° from the normal to the ab plane, 7.19 along b and 6.72 at 12° from a, with a root mean square of 7.06. On their own k-mesh, these sums have 0.31 states per eV and atom at the Fermi level.", "The resistivity times λ is 8.56 × 10⁻¹⁶ Ω m² at 4° from the normal to the ab plane, 9.55 along b and 11.0 at 4° from a, with a harmonic mean of 9.60."]}, "run_times": {"this_property": ["r²SCAN single point with band energies, 2 runs (5 atoms, 640 k-points): 15 s (bands at 296 k-points) and 31 s (bands at 320 k-points) on 4 vCPUs (Intel Xeon).", "r²SCAN single point with band energies (5 atoms, 640 k-points, bands at 779 k-points): 6 s on 16 vCPUs (AMD EPYC).", "BoltzTraP2, band interpolation and Boltzmann transport, 2 runs (5 atoms, 4 bands): 12 s (296 irreducible k-points) and 15 s (779 irreducible k-points) on 4 vCPUs (Intel Xeon).", "Together these used 6.5 vCPU-minutes."]}}